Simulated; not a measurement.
{"formula": "C18H13BrS", "space_group": "P-1", "property": "Bader charges", "method": {"name": "r²SCAN+rVV10, with Bader's analysis of the density", "program": "our DFT code", "known_error": "In our tests on over 100 crystals, our DFT code's and VASP's mean charges of an element differed by 0.01 e in the median, and by about 0.3 e at most, in perchlorates, where our DFT code's match a calculation with all the electrons."}, "notes": ["Sites are numbered by element in the order of the structure's list, and are given only where an element's atoms differ by 0.05 e or more.", "A Bader charge is not an oxidation state: in a salt it's usually smaller, and in an alloy it also counts how the atoms share the space.", "Our own script averages the atoms' charges, and gives any maximum of the density on a bond between two like atoms of a non-metal or metalloid to those atoms.", "The remaining notes are on the crystal's structure and ground state.", "In a crystal of molecules, the gap in r²SCAN+rVV10 was typically 35 to 45% narrower than by G₀W₀ in our tests."], "values": {"mean_charges_e": {"C": -0.04, "H": 0.05, "S": 0.11, "Br": -0.11}, "charges_of_unlike_sites_e": {"C1": -0.04, "C2": -0.03, "C3": -0.03, "C4": -0.03, "C5": -0.01, "C6": 0.01, "C7": 0.01, "C8": -0.02, "C9": -0.11, "C10": -0.03, "C11": -0.2, "C12": 0.0, "C13": -0.03, "C14": 0.02, "C15": -0.02, "C16": -0.14, "C17": -0.02, "C18": -0.02}, "mean_basin_volumes_Å3": {"C": 10.5, "H": 6.7, "S": 24.0, "Br": 34.3}}, "structure": {"cell": {"a": 7.189, "b": 9.185, "c": 10.725, "alpha": 78.9, "beta": 75.49, "gamma": 85.6}, "sites": [["C", "2i", 0.0275, 0.31, 0.002], ["C", "2i", 0.0305, 0.1859, 0.0987], ["C", "2i", 0.1219, 0.6652, 0.061], ["C", "2i", 0.1167, 0.9148, 0.8685], ["C", "2i", 0.1582, 0.5783, 0.6425], ["C", "2i", 0.1751, 0.7158, 0.5568], ["C", "2i", 0.207, 0.2909, 0.6532], ["C", "2i", 0.2114, 0.452, 0.5901], ["C", "2i", 0.2478, 0.7279, 0.4234], ["C", "2i", 0.2652, 0.8925, 0.9323], ["C", "2i", 0.2685, 0.7665, 0.0287], ["C", "2i", 0.2844, 0.2057, 0.5384], ["C", "2i", 0.2868, 0.4653, 0.4539], ["C", "2i", 0.3134, 0.6021, 0.3633], ["C", "2i", 0.3364, 0.3246, 0.4189], ["C", "2i", 0.4034, 0.5881, 0.2307], ["C", "2i", 0.4211, 0.3155, 0.2909], ["C", "2i", 0.4551, 0.4484, 0.1996], ["H", "2i", 0.0612, 0.2593, 0.707], ["H", "2i", 0.1052, 0.5766, 0.7466], ["H", "2i", 0.1488, 0.1673, 0.1463], ["H", "2i", 0.1426, 0.3882, 0.9749], ["H", "2i", 0.1252, 0.5673, 0.1352], ["H", "2i", 0.1137, 0.0133, 0.7947], ["H", "2i", 0.1303, 0.8162, 0.5969], ["H", "2i", 0.175, 0.1349, 0.5287], ["H", "2i", 0.2949, 0.2678, 0.725], ["H", "2i", 0.3774, 0.9732, 0.908], ["H", "2i", 0.4082, 0.1327, 0.5516], ["H", "2i", 0.4673, 0.2105, 0.2594], ["H", "2i", 0.4741, 0.558, 0.9011], ["S", "2i", 0.469, 0.7389, 0.0988], ["Br", "2i", 0.2486, 0.9267, 0.328]], "relaxed_in": "r²SCAN+rVV10", "starting_structure": "a measured one from the Crystallography Open Database"}, "ground_state": {"method": "r²SCAN+rVV10", "program": "our DFT code", "energy_above_hull_meV_per_atom": 165, "magnetic_order": "none"}, "run_times": {"this_property": ["Our DFT code, r²SCAN+rVV10 single point with Bader charges (66 atoms, 60 k-points): 45 s on 16 vCPUs (Intel Xeon)."]}}